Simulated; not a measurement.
{"formula": "W7Mo", "space_group": "Im-3m", "property": "pair of antisites", "of": {"defect": "Mo and W on each other's sites", "charge": 0}, "method": {"name": "r²SCAN supercell, relaxed in a fixed cell", "program": "dft", "known_error": "It wasn't checked against measurement; in seven tests a larger cell changed it by up to 0.34 eV, and may change it by more where the two atoms aren't neighbours or leave their sites."}, "notes": ["Two nearby atoms of unlike elements, from among Mo and W, were exchanged in a supercell of 64 atoms that repeats every 11.0 Å, and all atoms were relaxed in the fixed cell.", "An element's sites are numbered in the order in which the structure lists them.", "The values leave out spin–orbit coupling."], "structure": {"cell": {"a": 6.336}, "sites": [["W", "6b", 0, 0.5, 0.5], ["W", "8c", 0.25, 0.25, 0.25], ["Mo", "2a", 0, 0, 0]], "relaxed_in": "r²SCAN", "starting_structure": "an ordered model of a disordered alloy, made by putting other elements into a structure from the Materials Project or the Crystallography Open Database and relaxing it with the learned potential PET-OMat"}, "values": {"energy_to_exchange_two_nearby_atoms_eV": 0.0}, "ground_state": {"method": "r²SCAN", "program": "dft", "energy_above_hull_meV_per_atom": 8, "magnetic_order": "none"}, "notes_on_the_results": {"notes": ["The cheapest pair is Mo–W1 (3.17 Å), whose exchange takes 0.00 eV.", "The mean distance to the atoms that were nearest to each site goes from 2.74 to 2.74 Å with W on Mo's site (8 W) and from 2.74 to 2.74 Å with Mo on W1's site (8 W).", "A learned potential (PET-OMat) gave DFT its first guesses, and found no other low minimum by pushing the atoms around this pair, leaving aside any in which it goes back. Also relaxed: Mo–W2 (2.74 Å), 0.01 eV higher.", "The remaining notes are on the crystal's structure and ground state.", "The crystal lies 8 meV per atom above another structure of this formula, one from Alexandria in space group R-3m."]}, "run_times": {"this_property": ["The learned potential PET-OMat, relaxations of a supercell with an antisite pair (64 atoms, 2 defect positions): 16 s on 16 vCPUs (Intel Xeon).", "r²SCAN relaxation in a fixed cell, 2 runs (64 atoms, 3×3×3 k-mesh): 33 s (2 steps) and 62 s (5 steps) on 16 vCPUs.", "r²SCAN relaxation in a fixed cell (64 atoms, 3×3×3 k-mesh, 2 steps): 1.8 min on 4 vCPUs (AMD EPYC 9R45).", "r²SCAN single point, 3 runs (64 atoms): from 85 s (3×3×3 k-mesh, spin-polarised) to 2.4 min (6×6×6 k-mesh) on 16 vCPUs, summing to 5.2 min.", "r²SCAN single point, 3 runs (64 atoms): from 4 s (3×3×3 k-mesh, spin-polarised) to 6 s (6×6×6 k-mesh) on one H100 GPU, summing to 15 s.", "r²SCAN single point, 2 runs (8 atoms): 7 s (6×6×6 k-mesh) and 12 s (12×12×12 k-mesh) on 4 vCPUs (Intel Xeon).", "Together these used 2.0 vCPU-hours and 15 s of an H100.", "Its runs, timed or not, include those on the perfect crystal."]}}